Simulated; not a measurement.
{"formula": "Ti2Se3", "space_group": "R-3c", "property": "magnetocrystalline anisotropy and orbital moments", "method": {"name": "r²SCAN with spin–orbit coupling, in the projected form, by second variation, summed by tetrahedra, without the spins' canting", "program": "dft", "known_error": "On 20 ferromagnetic metals in our tests, given their measured structures and orders, it had the measured easy direction for 16 and the anisotropy constant within a factor of two for 10, but another order can reverse its sign. r²SCAN has no unique form for spins that can tilt. On 60 random magnets with small cells, in the DFT code but with smearing, older PAW data and coarser k-meshes, the spin–orbit part in its multicollinear form, which we trust less, differed from the projected form's by a median of 21%, and had the other sign for 6."}, "notes": ["These values belong to the calculated collinear order, which may well not be the real one, and another order would have others.", "The anisotropy field is 2K/M, the magnetic hardness is √(K/μ₀M²), and the bound on the energy product is for a coercivity as large as that field.", "The anisotropy is for 0 K, and includes the dipolar energy. We haven't tested the orbital moments against measurements.", "The remaining notes are on the crystal's structure and ground state.", "Without a U, r²SCAN can turn an insulating sulfide or selenide with moments into a metal, as r²SCAN did GaV₄S₈ in our tests, though most such metals had no gap in HSE06 either.", "r²SCAN can give a metal moments that are too large, or that the real one lacks, and can choose the wrong order."], "caution": "The crystal's structure or ground state is in some doubt; see the notes after the results.", "values": {"anisotropy_constant_MJ_per_m3": 0.14, "anisotropy_energy_meV_per_magnetic_atom": 0.045, "easy_axis": "c", "direction_is_clear_of_the_k_point_error": true, "anisotropy_field_T": 1.6, "magnetic_hardness_parameter": 1.87, "bound_on_the_energy_product_kJ_per_m3": 10, "spin_magnetisation_T": 0.22, "orbital_moments_μB": {"spins along c": {"Ti": -0.023, "Se": 0.004}, "spins along a": {"Ti": -0.02, "Se": 0.004}}}, "structure": {"cell": {"a": 6.331, "c": 18.106}, "sites": [["Ti", "12c", 0, 0, 0.1636], ["Se", "18e", 0.3305, 0, 0.25]], "relaxed_in": "r²SCAN", "starting_structure": "a calculated one from the Alexandria database"}, "ground_state": {"method": "r²SCAN", "program": "dft", "energy_above_hull_meV_per_atom": 51, "magnetic_order": "ferromagnetic"}, "notes_on_the_results": {"notes": ["Spin–orbit coupling is added to the collinear state by second variation. In r²SCAN the spin moments within atomic spheres are Ti 0.87, Se −0.08 μB.", "The easy axis is c. Spins at right angles to it, along a, cost 0.045 meV per magnetic atom more, so K = 0.138 MJ/m³, to within about 0.008 from the k-points and how they are summed.", "In meV per magnetic atom, the energy along a less that along c is made of +0.0391 from spin–orbit coupling in second variation with smearing, +0.0051 from removing the smearing and +0.0009 from the dipolar fields between the atoms (without a sample's shape). Half the change in each element's spin–orbit energy is Ti +0.0256, Se +0.0127. That splits what two elements cause together equally between them, and would add up to the first part if second order were exact.", "Orbital moments are means over a site's atoms, projected on orthogonalised (Löwdin) atomic orbitals, in second variation, and positive where parallel to the atom's spin.", "The dipolar part is summed over the spin density of the run without spin–orbit coupling. It leaves out each atom's field on itself, taking an atom to be all the points that lie nearest to it.", "In its projected form, r²SCAN sees the spin density only along the direction that is being tested, so a tilt of the spins away from that direction has no exchange field. Symmetry lets the spins cant when they lie along some of these directions. The projected form leaves out the energy of that canting, which can exceed the whole anisotropy, and reverse its sign.", "The finest k-mesh has 1,600 points. The directions' energies are summed on it by tetrahedra, which have no smearing but converge more slowly with the k-mesh. The density, the spin and orbital moments and the elements' shares have a Gaussian smearing of 0.1 eV. The PAW data and the cutoff, of 495 eV, are the defaults of the DFT code.", "The remaining notes are on the crystal's structure and ground state.", "The crystal lies 51 meV per atom above another structure of this formula, one from OQMD in space group P2_1/m.", "The Ti ions lie on a symmetry axis and, by a rough count from the net moment, may have their d level partly filled, and no run started from a Jahn–Teller distortion that alternates from ion to ion. So r²SCAN could have missed a gap that needs such a distortion, or an order of the orbitals or charges."]}, "run_times": {"this_property": ["r²SCAN single point (10 atoms, 200 k-points, spin-polarised): 20 s on 4 vCPUs (Intel Xeon).", "NumPy and SciPy, dipolar sum over the spin density: 7 s on 4 vCPUs (Intel Xeon).", "r²SCAN single point with force-theorem magnetic anisotropy, continued from the converged state, 2 runs (10 atoms, 200 k-points, spin-polarised): 54 s and 3.0 min (1,600-point k-mesh for the non-self-consistent bands) on 4 vCPUs (Intel Xeon).", "Together these used 18 vCPU-minutes."]}}